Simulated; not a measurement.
{"formula": "Ni3Pt4Sb", "space_group": "I4/mmm", "property": "magnetic ground state among collinear orders", "method": {"name": "r²SCAN", "program": "dft", "known_error": "On metals of V to Ni other than oxides and halides in our tests, it told rightly whether a magnet has a net moment or is an antiferromagnet in 82 of 96, made strong magnets' net moments 14% too large on average, and gave moments to 13 of 22 that have no magnetic order. Its competing phases and elements may have used any of our builds. Put on one zero, their energies agreed within 0.13 meV per atom in nine of ten, but about one magnetic run in fifty ended in another state."}, "notes": ["The moments are spins alone, and a site's is that within a sphere whose radius is about 0.4 of its atom's shortest bond.", "A label such as Ni1 counts that element's sites, in the structure's order.", "The values with spin–orbit coupling rest on a further run, with no atom moved and the spins started along c. All the others leave it out.", "Moments that are too large can reverse the polarisation's sign, as they do in iron.", "In our tests r²SCAN made most magnetic metals' net moments too large, a few by over half. A weak moment can be several times too large, and even a large one may not be real."], "caution": "Some of these results are doubtful; see the notes after them.", "structure": {"cell": {"a": 3.925, "c": 14.78}, "sites": [["Ni", "2a", 0, 0, 0], ["Ni", "4e", 0, 0, 0.2483], ["Pt", "8g", 0, 0.5, 0.1326], ["Sb", "2b", 0, 0, 0.5]], "relaxed_in": "r²SCAN", "starting_structure": "a calculated one from the Alexandria database"}, "values": {"magnetic_order": "ferromagnetic", "kind_of_order_is_decided_in_this_method": false, "net_moment_μB_per_formula_unit": 3.05, "magnetisation_T": 0.31, "site_moments_μB": {"Ni1": 0.56, "Ni2": 0.96, "Pt": 0.19}, "spin_polarisation_at_fermi_level_percent": -62, "with_spin_orbit": {"sizes_of_spin_moments_μB": {"Ni": {"from": 0.54, "to": 0.93}, "Pt": 0.19}, "net_spin_moment_μB_per_formula_unit": 2.97}, "without_it_on_the_same_k_points": {"sizes_of_spin_moments_μB": {"Ni": {"from": 0.57, "to": 0.97}, "Pt": 0.2}, "net_spin_moment_μB_per_formula_unit": 3.1}, "list_of_orders": [{"order": "parallel spins", "energy_meV_per_magnetic_atom": 0}, {"order": "spins opposed in half of the Ni2–Ni2 pairs at 2.78 Å, all of the Ni1–Ni2 pairs at 3.66 Å and half at 4.64 Å", "energy_meV_per_magnetic_atom": 1.9}, {"order": "spins opposed in 1/4 of the Ni2–Ni2 pairs at 2.78 Å, none of the Ni1–Ni2 pairs at 3.66 Å and 1/4 at 4.64 Å", "energy_meV_per_magnetic_atom": 16.5}, {"order": "spins opposed in all of the Ni2–Ni2 pairs at 2.78 Å (0.9 μB on only 2/3 of the Ni)", "energy_meV_per_magnetic_atom": 26}]}, "ground_state": {"method": "r²SCAN", "program": "dft", "energy_above_hull_meV_per_atom": 60}, "notes_on_the_results": {"notes": ["By their coarse meshes of k-points, the list's energies can be several meV off.", "The polarisation is averaged over about 0.1 eV, and is negative since it favours the minority spin.", "The magnetic order is undecided, since the lowest states are too close to rank with confidence. One of them has opposed spins and no net moment, and the values are for another.", "This is the lowest state found from 12 collinear starts. The list's distances and energies, per Ni, are from rougher runs with fewer k-points, on the structure relaxed from parallel spins. With the two compared states relaxed and with the full k-points, the best other state lies 1.8 meV per Ni higher. The list leaves out further states, from +19.7 up."]}}